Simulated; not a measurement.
{"formula": "AmGeO", "space_group": "R-3m", "property": "effective masses", "method": {"name": "r²SCAN without spin–orbit coupling or phonons, as the bare bands' conductivity masses, averaged over each edge's carriers at 300 K", "program": "The DFT code and BoltzTraP2 26.3.1", "known_error": "We have no test on magnets or on f bands, whose masses depend strongly on the functional."}, "notes": ["A carrier's mass is the harmonic mean over directions.", "The distance to the next band is the least at one k-point, among the states within 0.1 eV of the edge.", "The moments are held in their order, which a real crystal may have lost at 300 K. Another order, even of nearly the same energy, can halve or double a heavy mass.", "In reality an actinide's 5f bands are much changed by spin–orbit coupling and by correlation, which are left out, so the figures for any edge that is made of them are only a rough guide.", "Coordinates of k are in the reciprocal axes of the conventional cell.", "The remaining notes are on the crystal's structure and ground state.", "Nearly all the compounds of Am from which the hull is built are copies of like elements' compounds, so a missing competing phase is likelier than usual.", "A partly filled 5f shell has several states in r²SCAN, and a calculation can end in one that is up to 0.1 eV per atom above the lowest, with another gap and another ranking of the magnetic orders. In our tests against measurement, r²SCAN bound trivalent americium too weakly, by about 0.8 eV for each Am atom, and tetravalent by 0.4. So it can make americium divalent where it really isn't.", "The ground state's moments on americium are the spins alone, without the orbital moments that spin–orbit coupling brings. In trivalent americium, the usual kind, the orbital moment cancels the spin, so americium may really have no moment.", "r²SCAN puts the filled 5f levels of americium too high and the empty ones too low, so the real gap may be much wider than r²SCAN's.", "The ground state's two gaps alone don't show whether spin–orbit coupling has inverted the bands.", "With spin–orbit coupling a gap in r²SCAN is usually too narrow, unless the bands are inverted, so it needn't be nearer the real one than the gap without.", "r²SCAN can choose the wrong magnetic order, or give one to a crystal that really has none."], "caution": "Some of these results are doubtful; see the notes after them.", "structure": {"cell": {"a": 3.932, "c": 25.279}, "sites": [["Am", "6c", 0, 0, 0.1086], ["Ge", "6c", 0, 0, 0.3522], ["O", "6c", 0, 0, 0.2017]], "relaxed_in": "r²SCAN", "starting_structure": "a guess, made by putting other elements into another crystal's structure, with its cell estimated from like compounds, by learned potentials and a fit to DFT's volumes"}, "values": {"electron_mass_mₑ": 1.9, "electron_masses_by_direction_mₑ": {"in the ab plane": 2.0, "along c": 1.6}, "electron_density_of_states_mass_mₑ": 4.4, "effective_density_of_conduction_states_at_300_K_per_cm3": 2.3e+20, "conduction_bottom_at": "zone-boundary point k = (0.5, 0, 0.5)", "distance_to_the_next_conduction_band_of_its_spin_eV": 1.2, "hole_mass_mₑ": 1.0, "hole_masses_by_direction_mₑ": {"in the ab plane": 0.73, "along c": 9.2}, "hole_density_of_states_mass_mₑ": 2.6, "effective_density_of_valence_states_at_300_K_per_cm3": 1.1e+20, "valence_top_at": "zone-boundary point k = (0, 0, 1.5)", "distance_to_the_next_valence_band_of_its_spin_eV": 0.0}, "ground_state": {"method": "r²SCAN", "program": "dft", "energy_above_hull_meV_per_atom": 0, "magnetic_order": "antiferromagnetic"}, "notes_on_the_results": {"notes": ["Spin–orbit coupling, which is left out, takes much of r²SCAN's gap, so the real masses may be far from these, and even several times lighter.", "Two bands of one spin meet at the valence top, to within 5 meV.", "The gap of these bands, 0.24 eV, is well under HSE06's, 1.14, so their edges may be other states than the real ones, or have other shapes."]}, "run_times": {"this_property": ["r²SCAN single point with band energies, 2 runs (6 atoms, 432 k-points, spin-polarised): 78 s (bands at 1 k-point) and 92 s (bands at 60 k-points) on 4 vCPUs (Intel Xeon).", "r²SCAN single point with band energies, 5 runs (6 atoms, 432 k-points, spin-polarised): from 21 s (bands at 140 k-points) to 44 s (bands at 320 k-points) on 16 vCPUs (Intel Xeon), summing to 2.8 min.", "BoltzTraP2, band interpolation and Boltzmann transport (6 atoms, 8 bands, 707 irreducible k-points): 57 s on 4 vCPUs (AMD EPYC).", "Together these used 60 vCPU-minutes."]}}